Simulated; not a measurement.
{"formula": "Fe2Ga", "space_group": "P6_3/mmc", "property": "magnetocrystalline anisotropy and orbital moments", "method": {"name": "r²SCAN with spin–orbit coupling, in the projected form, by second variation, summed by tetrahedra", "program": "dft", "known_error": "On 20 ferromagnetic metals in our tests, given their measured structures and orders, it had the measured easy direction for 16 and the anisotropy constant within a factor of two for 10, but another order can reverse its sign. r²SCAN has no unique form for spins that can tilt. On 60 random magnets with small cells, in the DFT code but with smearing, older PAW data and coarser k-meshes, the spin–orbit part in its multicollinear form, which we trust less, differed from the projected form's by a median of 21%, and had the other sign for 6. In the projected form, second variation came within 10% of self-consistent runs for 56 of the 58 of those that had both."}, "notes": ["These values belong to the calculated collinear order, which may well not be the real one, and another order would have others.", "The anisotropy field is 2K/M, the magnetic hardness is √(K/μ₀M²), and the bound on the energy product is for a coercivity as large as that field.", "The anisotropy is for 0 K, and includes the dipolar energy. We haven't tested the orbital moments against measurements.", "An element's sites are numbered as they come in the structure.", "The remaining notes are on the crystal's structure and ground state.", "r²SCAN puts the magnetic metals Cr, Fe and Co too low in energy beside many of their compounds, so one that has been made can seem unstable, most of all where that element is among its competing phases.", "r²SCAN can give a metal moments that are too large, or that the real one lacks, and can choose the wrong order."], "caution": "The crystal's structure or ground state is in some doubt; see the notes after the results.", "values": {"anisotropy_constant_MJ_per_m3": 1.36, "anisotropy_energy_meV_per_magnetic_atom": 0.16, "easy_axis": "c", "direction_is_clear_of_the_k_point_error": true, "anisotropy_field_T": 2.1, "magnetic_hardness_parameter": 0.82, "bound_on_the_energy_product_kJ_per_m3": 508, "spin_magnetisation_T": 1.6, "orbital_moments_μB": {"spins along c": {"Fe1": 0.073, "Fe2": 0.077, "Ga": -0.003}, "spins along a": {"Fe1": 0.06, "Fe2": 0.069, "Ga": -0.002}}}, "structure": {"cell": {"a": 4.191, "c": 4.968}, "sites": [["Fe", "2a", 0, 0, 0], ["Fe", "2c", "1/3", "2/3", 0.25], ["Ga", "2d", "1/3", "2/3", 0.75]], "relaxed_in": "r²SCAN", "starting_structure": "a calculated one from the Alexandria database"}, "ground_state": {"method": "r²SCAN", "program": "dft", "energy_above_hull_meV_per_atom": 92, "magnetic_order": "ferromagnetic", "kind_of_order_is_decided_in_this_method": false}, "notes_on_the_results": {"notes": ["Spin–orbit coupling is added to the collinear state by second variation. In r²SCAN the spin moments within atomic spheres are Fe1 2.75, Fe2 2.67, Ga −0.08 μB.", "The easy axis is c. Spins at right angles to it, along a, cost 0.161 meV per magnetic atom more, so K = 1.36 MJ/m³, to within about 0.07 from the k-points and how they are summed.", "In meV per magnetic atom, the energy along a less that along c is made of +0.136 from spin–orbit coupling in second variation with smearing, +0.015 from removing the smearing and +0.010 from the dipolar fields between the atoms (without a sample's shape). Half the change in each element's spin–orbit energy is Fe +0.133, Ga +0.001. That splits what two elements cause together equally between them, and would add up to the first part if second order were exact.", "Orbital moments are means over a site's atoms, projected on orthogonalised (Löwdin) atomic orbitals, in second variation, and positive where parallel to the atom's spin.", "The dipolar part is summed over the spin density of the run without spin–orbit coupling. It leaves out each atom's field on itself, taking an atom to be all the points that lie nearest to it.", "In its projected form, r²SCAN sees the spin density only along the direction that is being tested, so a tilt of the spins away from that direction has no exchange field.", "The finest k-mesh has 5,184 points. The directions' energies are summed on it by tetrahedra, which have no smearing but converge more slowly with the k-mesh. The density, the spin and orbital moments and the elements' shares have a Gaussian smearing of 0.1 eV. The PAW data and the cutoff, of 561 eV, are the defaults of the DFT code.", "The remaining notes are on the crystal's structure and ground state.", "The search of magnetic orders also led to another form, with space group Cmcm and 12.66 Å³ per atom, which is 11 meV per atom lower.", "The magnetic order is undecided, since the lowest states are too close to rank with confidence."]}, "run_times": {"this_property": ["r²SCAN single point (6 atoms, 648 k-points, spin-polarised): 11 s on 4 vCPUs (Intel Xeon).", "NumPy and SciPy, dipolar sum over the spin density: 3 s on 4 vCPUs (Intel Xeon).", "r²SCAN single point with force-theorem magnetic anisotropy, continued from the converged state (6 atoms, 648 k-points, 5,184-point k-mesh for the non-self-consistent bands, spin-polarised): 81 s on 4 vCPUs (Intel Xeon).", "Together these used 6.3 vCPU-minutes."]}}